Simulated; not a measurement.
{"formula": "NaOH·H2O", "space_group": "Pbca", "property": "Seebeck coefficient against doping and temperature", "of": {"carriers": "electrons"}, "method": {"name": "Boltzmann equation at a constant relaxation time, on HSE06's bands with spin–orbit coupling, as our own script fitted them to its levels and r²SCAN's", "program": "The DFT code and BoltzTraP2 26.3.1", "known_error": "In our only tests with gaps over 1 eV in r²SCAN, on three oxides and TiCoSb, whose gaps reach 2.2 eV, it fell short of all 14 measured coefficients, typically by a third. Our checks add no k-points between the lines that a note describes, so a value can occasionally be off by several times what they show, above all where many bands cross near an edge, as in a supercell."}, "notes": ["Each mass is that of one parabolic band with as many electrons and the same conductivity or Seebeck coefficient.", "The values without an axis are for grains of all orientations side by side.", "While one sign of carrier conducts, the coefficient depends on how the relaxation time changes with energy, and not on its length. The second set of values has scattering in proportion to the density of states, which in doped crystals missed measurements by more, nearly always falling short, and sometimes had the wrong sign.", "The highest power factor is sought among the dopings of 10¹⁷ to 10²¹ per cm³ that give the coefficient the carriers' own sign, and leave the Fermi level within 0.5 eV of the gap.", "Doping only moves the Fermi level in the static crystal's bands, which is crude at 10²¹ per cm³. Phonon drag and polarons are left out, and whether the crystal can be so doped or so heated isn't calculated.", "The remaining notes are on the crystal's structure and ground state.", "The gap in r²SCAN+rVV10 is typically 20 to 30% too narrow, by our tests."], "caution": "Some of these results are doubtful; see the notes after them.", "values": {"net_doping_per_cm3": [1e+18, 1e+19, 1e+20, 1e+21], "seebeck_coefficient_microvolt_per_K": {"300 K": [-404, -213, -68, null], "600 K": [-494, -298, -124, null], "900 K": [-548, -351, -167, null]}, "seebeck_coefficient_with_scattering_by_density_of_states_microvolt_per_K": {"300 K": [-360, -173, -45, null], "600 K": [-448, -254, -89, null], "900 K": [-500, -304, -126, null]}, "seebeck_coefficient_by_axis_microvolt_per_K": {"a": {"300 K": [-404, -213, -68, null], "600 K": [-494, -298, -124, null], "900 K": [-547, -350, -166, null]}, "b": {"300 K": [-404, -213, -69, null], "600 K": [-494, -299, -125, null], "900 K": [-548, -352, -168, null]}, "c": {"300 K": [-404, -213, -68, null], "600 K": [-494, -298, -124, null], "900 K": [-547, -350, -166, null]}}, "conductivity_over_relaxation_time_1e18_per_ohm_m_s": {"300 K": [0.056, 0.56, 5.4, null], "600 K": [0.055, 0.55, 5.3, null], "900 K": [0.054, 0.54, 5.3, null]}, "conductivity_over_relaxation_time_by_axis_1e18_per_ohm_m_s": {"a": {"300 K": [0.057, 0.57, 5.5, null], "600 K": [0.056, 0.56, 5.4, null], "900 K": [0.055, 0.55, 5.4, null]}, "b": {"300 K": [0.053, 0.53, 5.2, null], "600 K": [0.052, 0.52, 5.1, null], "900 K": [0.051, 0.51, 5.1, null]}, "c": {"300 K": [0.057, 0.57, 5.5, null], "600 K": [0.056, 0.56, 5.4, null], "900 K": [0.055, 0.55, 5.4, null]}}, "fermi_level_above_the_conduction_band_bottom_eV": {"300 K": [-0.05, 0.01, 0.15, null], "600 K": [-0.17, -0.04, 0.14, null], "900 K": [-0.3, -0.12, 0.11, null]}, "conductivity_mass_in_electron_masses": {"300 K": [0.5, 0.51, 0.52, null], "600 K": [0.52, 0.52, 0.53, null], "900 K": [0.53, 0.53, 0.54, null]}, "seebeck_mass_in_electron_masses": {"300 K": [0.5, 0.5, 0.51, null], "600 K": [0.5, 0.5, 0.51, null], "900 K": [0.51, 0.51, 0.51, null]}, "highest_power_factor_over_relaxation_time_1e10_W_per_m_K2_s": {"300 K": 2.9, "600 K": 8.3, "900 K": 15}, "doping_at_that_power_factor_per_cm3": {"300 K": 3e+19, "600 K": 9e+19, "900 K": 2e+20}, "seebeck_coefficient_at_that_power_factor_microvolt_per_K": {"300 K": -132, "600 K": -132, "900 K": -131}, "gap_of_these_bands_eV": 6.25}, "structure": {"cell": {"a": 5.877, "b": 11.24, "c": 6.185}, "sites": [["Na", "8c", 0.2166, 0.0541, 0.1383], ["O", "8c", 0.0397, 0.6123, 0.8663], ["O", "8c", 0.1347, 0.6322, 0.4567], ["H", "8c", 0.049, 0.6337, 0.7089], ["H", "8c", 0.1154, 0.131, 0.5733], ["H", "8c", 0.1184, 0.7161, 0.4237]], "relaxed_in": "r²SCAN+rVV10", "starting_structure": "a calculated one from the Materials Project"}, "ground_state": {"method": "r²SCAN+rVV10", "program": "dft", "energy_above_hull_meV_per_atom": 0, "magnetic_order": "none"}, "notes_on_the_results": {"notes": ["The bands are r²SCAN's, corrected by a fit to HSE06's own levels at 35 k-points. Near the edges the fit misses a point that is left out of it by about 1 meV, on average.", "The bands have a gap of 6.25 eV, against a gap of 5.07 eV in r²SCAN with spin–orbit coupling.", "Within 0.3 eV of their bottom, the conduction bands have minima at Γ (one valley).", "The sums count the calculated bands' states within 1.2 eV of the band edges, with BoltzTraP2's limit on the Fermi function's argument (fd._FD_XMAX) set to 60. For the second set, our script finds the mean squared velocity at each energy in bins of 0.005 meV, on up to eight randomly shifted k-meshes.", "BoltzTraP2 interpolated the bands from 378 k-points that symmetry leaves distinct, and misses further points near the edges by about 1 meV. The crystal's lattice planes lie up to 11.2 Å apart, so each k-point near a band edge was put on a line of 16 across the zone, at right angles to those planes. As a check, the sums were repeated with lines of half as many, and with a Fourier series that is smoother from one line to the next, each time with other random shifts. That changes the given tables of Seebeck coefficients and conductivities by 2% or less, with a coefficient's size taken as at least 86 μV/K and at most 500.", "A null Seebeck coefficient at one doping is where the Fermi level would lie over 0.5 eV beyond the gap, which wasn't calculated."]}, "run_times": {"this_property": ["r²SCAN single point (48 atoms, 24 k-points): 14 s on 4 vCPUs (AMD EPYC).", "r²SCAN single point (48 atoms, 100 k-points): 10 s on 16 vCPUs (AMD EPYC).", "r²SCAN single point with band energies, 2 runs (48 atoms, 24 k-points): 7 s (bands at 11 k-points) and 17 s (bands at 55 k-points) on 16 vCPUs (AMD EPYC).", "r²SCAN+SOC single point with band energies, 4 runs (48 atoms, 24 k-points): from 18 s (bands at 5 k-points) to 65 s (bands at 59 k-points) on 16 vCPUs (Intel Xeon), summing to 2.8 min.", "Gaussian-process model of a hybrid's correction to the bands, 3 runs: 1 to 2 s each on 4 vCPUs (Intel Xeon), summing to 4 s.", "HSE06+SOC single point with band energies, 3 runs (48 atoms, 8 k-points, light settings): from 84 s (bands at 12 k-points) to 2.5 min (bands at 9 k-points) on 32 vCPUs, summing to 6.0 min.", "r²SCAN+SOC single point with band energies, 4 runs (48 atoms, 24 k-points): from 83 s to 5.9 min (both of those: bands at 76 k-points) on 16 vCPUs (Intel Xeon), summing to 11 min.", "BoltzTraP2, band interpolation and Boltzmann transport, 3 runs (48 atoms, 22 bands): from 31 s (204 irreducible k-points) to 40 s (378 irreducible k-points) on 4 vCPUs (AMD EPYC), summing to 1.8 min.", "BoltzTraP2, band interpolation and search for valleys (48 atoms, 22 bands, 79 irreducible k-points): 3 s on 4 vCPUs (AMD EPYC).", "Together these used 7.3 vCPU-hours."]}}